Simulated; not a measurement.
{"formula": "Ag3GeI2F6", "space_group": "C2/m", "property": "optical response and colour of a metal", "method": {"name": "r²SCAN", "program": "dft", "known_error": "In our tests on 21 metals, its reflectance near 633 nm missed the measured one by 4 percentage points in the median, but by 19 to 28 in copper, TiN and AuAl₂, and in an earlier test by 38 in VN."}, "notes": ["The spectrum is that of independent particles, without local fields or spin–orbit coupling. The free electrons' damping isn't calculated, but taken as 0.1 eV. The transitions between bands are smeared by 0.1 eV, and their lifetimes, which would smooth peaks and dips, are left out.", "A reflectance is a flat surface's at normal incidence, and the colour is that of its mirror reflection in daylight. They and ε are means over polarisations. The film is free-standing and has that mean ε, and the sunlight is AM1.5G. The sphere is far smaller than the wavelength, and a value for a range is a mean over photon energy.", "r²SCAN puts the filled d bands of Ag too high, so any transitions from them begin too low, in a true metal by some tenths of an eV.", "The lowest plasmon is taken as the first energy at which ε₁ rises through zero with an ε₂ under 2, or under 5 if that zero is sharp. The strongest peak of energy loss can lie far higher."], "caution": "The crystal's structure or ground state is in some doubt; see the notes after the results.", "values": {"unscreened_plasma_energy_of_free_electrons_eV": 1.56, "least_unscreened_plasma_energy_over_polarisations_eV": 1.01, "polarisation_of_plasmon_and_onset": "in the direction in which the crystal conducts best", "lowest_plasmon_eV": 1.34, "interband_onset_eV": null, "width_of_clear_window_above_plasmon_eV": 0.0, "reflectance_percent": {"450 nm": 8, "550 nm": 6, "633 nm": 7, "650 nm": 7}, "permittivity_at_633_nm": {"ε1": 2.5, "ε2": 0.76}, "interband_ε2": {"0.5 eV": 6.6, "0.75 eV": 4.5, "1 eV": 2.0, "1.25 eV": 0.63, "1.5 eV": 0.74, "2 eV": 0.71, "3 eV": 0.14, "5 eV": 2.7}, "colour_CIELAB": {"L*": 31, "a*": 3, "b*": -6, "C*": 7}, "sunlight_absorbed_by_an_opaque_piece_percent": 84, "daylight_through_a_10_nm_film_percent": 93, "width_of_hyperbolic_range_eV": 0.27, "absorption_of_a_small_sphere_in_water_um2_per_um3": {"400 to 700 nm": 2.7, "700 to 1350 nm": 11}, "mean_interband_ε2_from_800_to_2500_nm": 2.5}, "structure": {"cell": {"a": 12.803, "b": 6.386, "c": 5.527, "beta": 89.44}, "sites": [["Ag", "2a", 0, 0, 0], ["Ag", "4f", 0.25, 0.25, 0.5], ["Ge", "2d", 0, 0.5, 0.5], ["I", "4i", 0.2048, 0, 0.1117], ["F", "4i", 0.3848, 0, 0.6921], ["F", "8j", 0.0606, 0.2977, 0.6812]], "relaxed_in": "r²SCAN", "starting_structure": "a calculated one from the Alexandria database"}, "ground_state": {"method": "r²SCAN", "program": "dft", "energy_above_hull_meV_per_atom": 27, "magnetic_order": "none"}, "notes_on_the_results": {"notes": ["The free electrons' plasma energy is 1.56 eV (1.8 along b, 1.7 along c and 1.0 perpendicular to the bc plane). The plasmon is given for light polarised in the direction in which the crystal conducts best. With the transitions between bands, the lowest plasmon lies at 1.34 eV, where that polarisation's ε₁ rises through zero and ε₂, with the free electrons' part, is 1.1.", "Up to 8 eV, the mean ε₂ of the transitions between bands has a local peak of 4.0 at 6.4 eV. For light polarised in the direction in which the crystal conducts best, the ε₂ of the transitions between bands is already over 1 at 0.3 eV, the lowest energy that is looked at, so no onset is given. But it falls under 1 higher up. Counting only energies below 5 eV, it stays there longest from 1.95 eV, and that stretch ends at 3.39 eV. It is over 1 at the plasmon, so no clear window, in which it would stay under 1, opens there.", "At 633 nm, depending on the polarisation, the reflectance runs from 4 to 10%, a contrast of 5 points by the unrounded values.", "Between 0.5 and 5 eV, a small sphere of it in water absorbs with its most prominent peak at 1.07 eV, where its cross-section for each volume is 27 μm² per μm³ and ε is −3.3 + 2.4i for the polarisation that absorbs most. The sphere's plasmon needs ε₁ near −3.5 and a small ε₂.", "From 0.94 eV to 1.21 eV the crystal is hyperbolic: ε₁ is negative for one polarisation and positive for another, and in both larger in size than ε₂. The loss matters least at 1.12 eV, where ε is −2.6 + 1.8i along b and 2.5 + 0.74i at 4° from a. Its lower end is set by the negative ε₁, and just beyond it ε is −4.8 + 4.9i along b. Its upper end is set by the negative ε₁, and just beyond it ε is −1.2 + 1.3i along b.", "The remaining notes are on the crystal's structure and ground state.", "The ground state's Fermi level lies about 0.6 eV below a gap of about 2.3 eV, with 1 hole between them for every 12 atoms.", "By the formula's charges, there are holes on its Ag or its anions, which r²SCAN may spread too far. So the real crystal may have moments or a gap, as most other salts with such holes do in our calculations."]}, "run_times": {"this_property": ["r²SCAN single point with independent-particle optics (12 atoms, 256 k-points, 140 bands, k·p interpolation between the k-points): 1.8 min on 16 vCPUs (Intel Xeon)."]}}